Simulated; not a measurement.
{"formula": "Se2S", "space_group": "C2", "property": "lattice thermal conductivity", "of": {"temperature_K": 600}, "method": {"name": "the phonons' Boltzmann equation with three-phonon, four-phonon and isotope scattering, and wave-like tunnelling between branches, on forces from r²SCAN+rVV10", "program": "The DFT code, phono3py 4.13 and FourPhonon 1.3, with our own scripts for the force constants", "known_error": "In our test of r²SCAN+rVV10 near 300 K on 14 crystals of layers or chains, and none of molecules, it was typically a factor of 1.4 from the measured value, and mostly too high."}, "notes": ["Se and S are ordered here on sites with like surroundings, over which a real sample may mix them at random. The conductivity is the ordered model's. Scattering by disorder is left out, so the disordered alloy's may be several times lower, above all where it mixes unlike masses.", "The conductivity is a mean over directions, for the perfect lattice as it is at 0 K, whether or not that survives to this temperature.", "The force constants were fitted to the forces in 252 randomly displaced supercells, with Born charges found by perturbation theory with r²SCAN.", "Across weak bonds the value is the least sure: in three layered crystals, other random supercells moved it by 11 to 24%, and the ratio of the best direction to the worst by up to 37%.", "The strongest bonds set the cubic forces' share, which says little of a loosely held atom.", "The carriers' medians are weighted by the heat that each mode carries, and that of the free path needn't be the product of the other two. These medians follow whichever modes still carry the heat, so more scattering can raise them.", "The carriers' speed along a direction is only its part that way, and the figures that name no direction are of the mean.", "Branches are counted from the lowest at each wavevector.", "The phonons' mesh has 5,610 wavevectors, and a listed mode's share of the heat is that of all its equivalent wavevectors together. The modes nearest Γ also stand for the longer waves that the mesh misses, so their shares, and those of the lowest frequencies, depend on the mesh. The four-phonon rates are sampled at random, so the lifetime and share of a mode that is scattered mostly that way can be far off.", "Tunnelling between branches is in the conductivity, and is left out of the shares of the heat and of the medians.", "The grains' walls are taken to scatter every phonon. The values by axis within one grain have the bulk crystal's tunnelling.", "Wavevectors q are in the reciprocal axes of the conventional cell.", "The remaining notes are on the crystal's structure and ground state.", "The gap in r²SCAN+rVV10 is typically 20 to 30% too narrow, by our tests."], "caution": "Some of these results are doubtful; see the notes after them.", "values": {"conductivity_W_per_m_K": 0.89, "conductivity_by_axis_W_per_m_K": {"a": 0.46, "b": 0.36, "c": 1.8}, "isotopically_pure_conductivity_W_per_m_K": 0.89, "conductivity_in_100_nm_grains_W_per_m_K": 0.8, "conductivity_by_axis_within_one_100_nm_grain_W_per_m_K": {"a": 0.42, "b": 0.33, "c": 1.6}, "frequency_below_which_heat_is_carried_in_100_nm_grains_cm-1": {"50%": 45, "90%": 103}, "percent_of_heat_by_the_lowest_three_branches_in_100_nm_grains": 85, "lattice_thermal_diffusivity_mm2_per_s": 0.57, "isochoric_heat_capacity_MJ_per_m3_K": 1.56, "heat_carriers": {"median_free_path_nm": 4.8, "median_speed_km_per_s": 1.9, "median_lifetime_ps": 2.2, "percent_of_heat_capacity_that_carries_half_the_heat": 2.5}, "heat_carriers_along_the_best_direction": {"median_speed_km_per_s": 1.9, "median_lifetime_ps": 2.3, "percent_of_heat_capacity_that_carries_half_the_heat": 1.8}, "heat_carriers_along_the_worst_direction": {"median_speed_km_per_s": 1.0, "median_lifetime_ps": 2.1, "percent_of_heat_capacity_that_carries_half_the_heat": 1.3}, "frequency_below_which_heat_is_carried_cm-1": {"50%": 43, "90%": 99}, "percent_of_heat_by_frequency_cm-1": {"0 to 20": 15, "20 to 40": 31, "40 to 60": 29, "60 to 80": 11, "80 to 100": 5, "100 to 120": 2, "120 to 140": 2, "over 140": 5}, "percent_of_heat_by_branch": {"1": 25, "2": 27, "3": 35, "4": 6, "5": 5, "6": 2, "7 to 9": 1}, "modes_that_carry_the_most_heat": [{"branch": 3, "at": "q = (0, 0, 1/15)", "equivalent_wavevectors": 2, "frequency_cm-1": 22, "speed_km_per_s": 4.7, "lifetime_ps": 31, "percent_of_heat": 3.4}, {"branch": 3, "at": "q = (0, 1/17, 1/15)", "equivalent_wavevectors": 4, "frequency_cm-1": 25, "speed_km_per_s": 4.3, "lifetime_ps": 7.6, "percent_of_heat": 1.2}, {"branch": 2, "at": "q = (1/11, 0, 0)", "equivalent_wavevectors": 2, "frequency_cm-1": 7, "speed_km_per_s": 2.6, "lifetime_ps": 38, "percent_of_heat": 1.1}, {"branch": 2, "at": "q = (1/11, 1/17, 0)", "equivalent_wavevectors": 4, "frequency_cm-1": 13, "speed_km_per_s": 3.2, "lifetime_ps": 12, "percent_of_heat": 1.0}, {"branch": 3, "at": "q = (1/11, 0, 1/15)", "equivalent_wavevectors": 2, "frequency_cm-1": 26, "speed_km_per_s": 4.5, "lifetime_ps": 11, "percent_of_heat": 0.9}, {"branch": 3, "at": "q = (1/11, 1/17, −1/15)", "equivalent_wavevectors": 4, "frequency_cm-1": 27, "speed_km_per_s": 4.1, "lifetime_ps": 6.9, "percent_of_heat": 0.8}, {"branch": 3, "at": "q = (0, 1/17, 2/15)", "equivalent_wavevectors": 4, "frequency_cm-1": 45, "speed_km_per_s": 4.2, "lifetime_ps": 7.3, "percent_of_heat": 0.8}, {"branch": 1, "at": "q = (1/11, 0, 0)", "equivalent_wavevectors": 2, "frequency_cm-1": 6, "speed_km_per_s": 2.0, "lifetime_ps": 40, "percent_of_heat": 0.7}], "heat_capacity_weighted_anharmonic_linewidth_percent_of_frequency": 7.8, "that_linewidth_without_four_phonon_scattering_percent": 4.2, "cubic_forces_at_classical_thermal_displacements_percent_of_harmonic": 28, "four_phonon_percent_of_heat_carrying_phonons_scattering": 20, "tunnelling_percent_of_conductivity": 12}, "structure": {"cell": {"a": 7.288, "b": 4.448, "c": 4.824, "beta": 90.69}, "sites": [["Se", "4c", 0.1148, 0, 0.3256], ["S", "2a", 0, 0.6933, 0]], "relaxed_in": "r²SCAN+rVV10", "starting_structure": "a calculated one from the Alexandria database"}, "ground_state": {"method": "r²SCAN+rVV10", "program": "dft", "energy_above_hull_meV_per_atom": 35, "magnetic_order": "none"}, "notes_on_the_results": {"notes": ["The conductivity would be 32% higher without four-phonon scattering, and 4% lower in the relaxation-time approximation.", "Our own correction for the longest sound waves, which phono3py's mesh samples poorly, gives 6% of the conductivity.", "Tunnelling isn't calculated again for the mean values without four-phonon scattering, with one isotope of each element and in grains, but is held at 0.11 W/(m K).", "By the fitted force constants, the lowest optical mode at Γ is 111 cm⁻¹, moving the atoms mostly along b, with 86% of its kinetic energy on Se and 14% on S; and the lowest mode of the waves that double the cell, at q = (1/2, 1/2, 1/2), is 41 cm⁻¹, with 78% of its kinetic energy on Se and 22% on S.", "At 600 K its phonons are strongly damped. Heat then also shifts their frequencies, which is left out, and can change the value by a third or more.", "A separate calculation of its harmonic spectrum, by frozen waves, found no imaginary mode at its own wavevectors."]}, "run_times": {"this_property": ["Drawing of randomly displaced supercells: 2 s on 4 vCPUs (Intel Xeon).", "r²SCAN+rVV10 single point, 78 runs: from 8 s (30 atoms, 2×2×2 k-mesh) to 29 s (30 atoms, 36 k-points) on 16 vCPUs, summing to 15 min.", "r²SCAN+rVV10 single point, 178 runs: from 11 s (18 atoms, 12 k-points) to 25 s (24 atoms, 12 k-points) on 4 vCPUs (AMD EPYC), summing to 52 min.", "r²SCAN DFPT permittivity and Born charges with their ground state (3 atoms, 180 k-points, further k-points of its own for the field's response): 40 s on 4 vCPUs (AMD EPYC).", "phono3py and FourPhonon, phonon Boltzmann transport with three-phonon scattering and randomly sampled four-phonon processes, after a fit of force constants to given forces (3 atoms, 5,610 three-phonon q-points): 8.3 min on 16 vCPUs (Intel Xeon).", "Together these used 9.8 vCPU-hours."]}}